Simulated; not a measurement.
{"formula": "Zr2MnAl3", "space_group": "P6_3/mmc", "property": "electric field gradients and quadrupole couplings", "method": {"name": "r²SCAN", "program": "dft", "known_error": "In our tests on 74 crystals, none a known magnet or with a U, 83 quadrupole couplings lay typically 10% from the measured ones, but small ones can be far off, and in four salts with nearly degenerate d orbitals Fe's Mössbauer splittings were mostly 1.6 to 3 times too large."}, "notes": ["The gradients are for atoms at rest. Vzz is the tensor's principal value of largest size. A coupling is the size of eQVzz/h, for the isotope's tabulated quadrupole moment Q (Stone, IAEA, INDC(NDS)-0833, 2021).", "The gradients are those of the magnetic state, whose order, uneven filling of the orbitals or slight distortion can give a site a gradient or an asymmetry that the structure's symmetry forbids. Where it makes a site's atoms differ, the largest is given. An NQR line leaves out the hyperfine field of that order, which would split it.", "The remaining notes are on the crystal's structure and ground state.", "r²SCAN can give a metal moments that are too large, or that the real one lacks, and can choose the wrong order."], "caution": "Some of these results are doubtful; see the notes after them.", "values": {"sites": {"Zr": {"Vzz_1e21_V_per_m2": 1.27, "asymmetry": 0.04, "isotope": "91Zr", "quadrupole_coupling_size_MHz": 5.41, "highest_NQR_line_MHz": 1.62}, "Mn": {"Vzz_1e21_V_per_m2": 1.05, "asymmetry": 0.76, "isotope": "55Mn", "quadrupole_coupling_size_MHz": 8.42, "highest_NQR_line_MHz": 2.32}, "Al": {"Vzz_1e21_V_per_m2": -1.35, "asymmetry": 0.28, "Vzz_axis": "along c", "isotope": "27Al", "quadrupole_coupling_size_MHz": 4.79, "highest_NQR_line_MHz": 1.42}}}, "structure": {"cell": {"a": 5.32, "c": 8.573}, "sites": [["Zr", "4f", "1/3", "2/3", 0.0606], ["Mn", "2a", 0, 0, 0], ["Al", "6h", 0.8313, 0.6626, 0.25]], "relaxed_in": "r²SCAN", "starting_structure": "a calculated one from the Open Quantum Materials Database"}, "ground_state": {"method": "r²SCAN", "program": "dft", "energy_above_hull_meV_per_atom": 0, "magnetic_order": "antiferromagnetic"}, "notes_on_the_results": {"notes": ["By Löwdin's projections, Al's p orbital along the axis of Vzz holds 0.99 electrons, and the two across it 0.78 each on average. These counts move charge from anions to cations, so they compare only between sites with like neighbours, and to about 0.03 electron. In our tests such counts followed large changes of a gradient, but not always those of about 10%.", "At Zr and Mn, a coarser mesh of k-points may change the gradient by up to a quarter, or by 0.04 × 10²¹ V/m² where it is small.", "The remaining notes are on the crystal's structure and ground state.", "A non-collinear magnetic order, of which none was calculated, is likely to be lower.", "In its magnetic order, a distortion shifts atoms by up to 0.03 Å, which is averaged out in the structure that is given."]}, "run_times": {"this_property": ["r²SCAN single point with electric field gradients, 2 runs (24 atoms, spin-polarised): 27 s (224 k-points) and 49 s (450 k-points) on 16 vCPUs (AMD EPYC).", "r²SCAN single point (24 atoms, 224 k-points, spin-polarised): 39 s on 16 vCPUs (AMD EPYC).", "Together these used 31 vCPU-minutes."]}}